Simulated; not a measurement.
{"series": "Loss of a proton from M(III) with 2 × oxalate, at a net charge of −1", "what_changes": "the element M", "about": "These values are gathered from the members' own records, and the series may have further members that aren't given here. A pair of members is compared in the methods that have both. The methods disagree on it if two put it in opposite orders, each by more than any stated margin, and it's otherwise too close to tell if one is within that margin. Signs are counted likewise. A percentage is null where the mean size is within the margin. Agreement between methods doesn't show that they're right.", "quantities": [{"quantity": "pKa, with 12 outer waters", "methods_and_checks": ["Single points in def2-TZVPD and SMD water, with any CCSD(T) in a local approximation (DLPNO) and near its basis limit, on B3LYP-D4's structures and vibrations of the lowest forms that a learned potential proposed, at 25 °C. Any CCSD(T) has ωB97M-V's outer waters. All methods share their arrangements, which scatter by about 6 kJ/mol a solute, so small differences between members may be chance. Against 183 pKa values of complexes and oxoacids that were measured, or follow from measured constants, ωB97M-V's values with 12 outer waters were 1.6 powers of ten off on average (26% of their mean size), with a mean error of −0.3. The other methods' average misses were: PBE0-D3(BJ) 2.2, r²SCAN-D4 2.6, CCSD(T) 2.1 (on 81). Between like-charged cases that differ only in the ion or the ligand, the 1548 changes were off by 55% of their measured mean size, and 90% of the 1221 of a power of ten or more had the right sign. Within one oxidation state, the 563 changes were off by 80% of their measured mean size, and 85% of the 362 of a power of ten or more had the right sign. The check of ωB97M-V, whose marks were 2 powers of ten, 50% and 85%, was missed. "], "members": [{"member": "Ru", "note": "[Ru(C₂O₄)₂(H₂O)₂]⁻ ⇌ [Ru(C₂O₄)₂(OH)(H₂O)]²⁻ + H⁺.", "ωB97M-V": 7.9, "PBE0-D3(BJ)": 6.9, "r²SCAN-D4": 6.6}, {"member": "Ce", "note": "[Ce(C₂O₄)₂(H₂O)₄]⁻ + H₂O ⇌ [Ce(C₂O₄)₂(OH)(H₂O)₄]²⁻ + H⁺.", "ωB97M-V": 12.1, "PBE0-D3(BJ)": 11.8, "r²SCAN-D4": 9.5}], "agreement": {"margin": 0.5, "all methods": {"on_each_member's_sign": {"agree": 2, "disagree": 0}, "on_each_pair's_order": {"agree": 1, "disagree": 0}}, "PBE0-D3(BJ) against ωB97M-V": {"on_each_member's_sign": {"agree": 2, "disagree": 0}, "on_each_pair's_order": {"agree": 1, "disagree": 0}, "mean_difference": -0.65, "mean_absolute_difference_as_percent_of_the_mean_size": 6.5, "mean_absolute_difference_in_changes_between_members_as_percent_of_their_mean_size": 16.7}, "r²SCAN-D4 against ωB97M-V": {"on_each_member's_sign": {"agree": 2, "disagree": 0}, "on_each_pair's_order": {"agree": 1, "disagree": 0}, "mean_difference": -1.95, "mean_absolute_difference_as_percent_of_the_mean_size": 19.5, "mean_absolute_difference_in_changes_between_members_as_percent_of_their_mean_size": 31.0}}}, {"quantity": "pKa, with no outer waters", "methods_and_checks": ["Single points in def2-TZVPD and SMD water, with any CCSD(T) in a local approximation (DLPNO) and near its basis limit, on B3LYP-D4's structures and vibrations of the lowest forms that a learned potential proposed, at 25 °C. Each species' form was chosen by ωB97M-V, allowing for outer waters, and so needn't be its lowest without them, or in another method. Against 184 pKa values of complexes and oxoacids that were measured, or follow from measured constants, ωB97M-V's values with no outer waters were 3.7 powers of ten off on average (61% of their mean size), with a mean error of −1.6. The other methods' average misses were: PBE0-D3(BJ) 3.7, r²SCAN-D4 3.6, LC-ωPBE-D3(BJ) 3.8, CCSD(T) 4.3 (on 98). Between like-charged cases that differ only in the ion or the ligand, the 1583 changes were off by 91% of their measured mean size, and 87% of the 1256 of a power of ten or more had the right sign. Within one oxidation state, the 564 changes were off by 118% of their measured mean size, and 85% of the 363 of a power of ten or more had the right sign. The check of ωB97M-V, whose marks were 2 powers of ten, 50% and 85%, was missed. "], "members": [{"member": "Ru", "note": "[Ru(C₂O₄)₂(H₂O)₂]⁻ ⇌ [Ru(C₂O₄)₂(OH)(H₂O)]²⁻ + H⁺.", "ωB97M-V": 3.3, "PBE0-D3(BJ)": 5.9, "r²SCAN-D4": 4.0, "LC-ωPBE-D3(BJ)": 6.2}, {"member": "Ce", "note": "[Ce(C₂O₄)₂(H₂O)₄]⁻ ⇌ [Ce(C₂O₄)₂(OH)(H₂O)₂]²⁻ + H₂O + H⁺.", "ωB97M-V": 12.8, "PBE0-D3(BJ)": 13.7, "r²SCAN-D4": 13.5, "LC-ωPBE-D3(BJ)": 14.3}], "agreement": {"margin": 0.5, "all methods": {"on_each_member's_sign": {"agree": 2, "disagree": 0}, "on_each_pair's_order": {"agree": 1, "disagree": 0}}, "PBE0-D3(BJ) against ωB97M-V": {"on_each_member's_sign": {"agree": 2, "disagree": 0}, "on_each_pair's_order": {"agree": 1, "disagree": 0}, "mean_difference": 1.75, "mean_absolute_difference_as_percent_of_the_mean_size": 21.7, "mean_absolute_difference_in_changes_between_members_as_percent_of_their_mean_size": 17.9}, "r²SCAN-D4 against ωB97M-V": {"on_each_member's_sign": {"agree": 2, "disagree": 0}, "on_each_pair's_order": {"agree": 1, "disagree": 0}, "mean_difference": 0.7, "mean_absolute_difference_as_percent_of_the_mean_size": 8.7, "mean_absolute_difference_in_changes_between_members_as_percent_of_their_mean_size": 0.0}, "LC-ωPBE-D3(BJ) against ωB97M-V": {"on_each_member's_sign": {"agree": 2, "disagree": 0}, "on_each_pair's_order": {"agree": 1, "disagree": 0}, "mean_difference": 2.2, "mean_absolute_difference_as_percent_of_the_mean_size": 27.3, "mean_absolute_difference_in_changes_between_members_as_percent_of_their_mean_size": 14.7}}}]}